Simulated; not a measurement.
{"formula": "As2Te3", "space_group": "C2/m", "property": "a dopant's or impurity's charge states, levels and formation energy", "of": {"defect": "Zr on As's site", "site": ["As", "4i", 0.2951, 0, 0.8586]}, "series": ["Guests on As's site in As2Te3 (C2/m)", "Zr on As's site in different crystals"], "results": {"r²SCAN+rVV10": {"method": {"name": "r²SCAN+rVV10 supercell at one k-point, searched from several starting structures in PBEsol, corrected for its size, and set against HSE06's band edges, with the energies of the states that are stable or nearly so from a larger supercell of 100 atoms at four k-points", "program": "VASP 6.6.1 for the supercells and the alignment of the band edges, and our DFT code for the host's permittivities, gap in HSE06 and competing phases, with our own scripts for the search, the relaxations and the size correction", "known_error": "As it's run here, against 33 measured levels of 4d and 5d metals on a site (21 in Si or Ge), this method was 0.18 eV off on average, or 14% of the gap (35% at worst), and mostly too high, where guessing mid-gap is 26% off. Any that it didn't find in the gap (5) count as at its edge. That passed our mark. As it's run here, 16 levels of single donors were 0.12 eV from measured ones on average, or 39% of their mean depth. It gave no value for 4 more, which may be the harder ones. For impurities of all sorts it missed our pass mark in Ge, since it lacked over a fifth of the levels and it often mistook the change from one guest to another: 29 levels were 24% of the gap off on average, and mostly too high. The tests of the method as it's run here weren't blind: the calculation, and our rules for which values count, were refined after results on those cases had been seen, though nothing was fitted to them. With earlier builds and no larger supercell, a blind test missed our pass mark on 20 donors, whose depths were 0.15 eV from measured ones on average (75% of the mean depth). Formation energies were checked only for 8 interstitial 3d metals in Si, and were 0.43 eV (16%) from measured ones on average, and mostly too low.", "formation_energies": "They are VASP's, all lowered by 0.02 eV, which is our DFT code's difference from it on single points at a charge of +1, each with its own elements. That is because VASP's PAW files here are lighter."}, "values": {"host_band_gap_in_HSE06_eV": 0.76, "stable_charges": [1, -1], "further_charges_may_be_stable": true, "transition_levels": [{"charges": "+1/-1", "above_valence_band_eV": 0.73, "below_conduction_band_eV": 0.03}], "formation_energy_with_fermi_level_at_valence_band_top_eV": {"+1": 0.35, "-1": 1.81}, "formation_energy_with_fermi_level_in_mid_gap_eV": 0.73, "growth_for_these_energies": {"favours_the_defect": "most", "chemical_potentials_from_elements_at_0_K_eV": {"Zr": -3.41, "As": 0.0}, "in_equilibrium_with": ["elemental As", "solid ZrTe₅ from the Materials Project"]}}, "bader_charges": {"method": "Bader's partition of r²SCAN+rVV10's density in our DFT code, on VASP's structures and spins, in units of e. They are usually much smaller than formal charges.", "by_the_cell's_charge": {"+1": {"guest": 1.75, "atom_that_it_replaces": 0.23, "nearest_neighbours": [{"element": "Te", "count": 6, "mean_charge": -0.37, "in_the_perfect_crystal": -0.12}]}, "−1": {"guest": 1.68, "atom_that_it_replaces": 0.23, "nearest_neighbours": [{"element": "As", "count": 1, "mean_charge": -0.23, "in_the_perfect_crystal": 0.08}, {"element": "Te", "count": 6, "mean_charge": -0.39, "in_the_perfect_crystal": -0.12}]}}}, "second_code": {"method": "Our DFT code repeated the stable states in r²SCAN+rVV10 as single points on VASP's structures and spins, with its own PAW files and its own energies of the elements. It then searched each for a lower electronic state, with the spin free and the atoms held. The structures, the band edges, any change in a larger supercell and any hydrogen-like estimate are taken from the first calculation, so those aren't checked.", "levels_above_valence_band": {"(+1/−1)": {"VASP_eV": 0.73, "dft_eV": 0.74, "difference_as_percent_of_the_gap": 0.8}}, "formation_energy_from_the_elements_in_mid_gap": {"VASP_eV": -2.66, "difference_as_percent": -0.8}, "search_by_charge": {"+1": "It found no state more than 0.05 eV lower.", "−1": "It found no state more than 0.05 eV lower."}}}, "HSE06": {"method": {"name": "HSE06 supercell at one k-point, with the atoms relaxed from where r²SCAN+rVV10 left them after a search in PBEsol, and also from where the other hybrid did, and corrected for its size, with r²SCAN+rVV10's changes of energy in a larger supercell of 100 atoms at four k-points", "program": "Our DFT code, after the semilocal runs in VASP 6.6.1, with our own scripts for the search, the relaxations and the size correction", "known_error": "As it's run here, against 33 measured levels of 4d and 5d metals on a site (21 in Si or Ge), this method was 0.12 eV off on average, or 10% of the gap (32% at worst), and mostly too high, where guessing mid-gap is 26% off. Any that it didn't find in the gap (6) count as at its edge. That passed our mark. As it's run here, 19 levels of single donors were 0.10 eV from measured ones on average, or 32% of their mean depth. It gave no value for 1 more, which may be the harder ones. For impurities of all sorts it missed our pass mark in Ge, since it lacked over a fifth of the levels and it often mistook the change from one guest to another: 30 levels were 24% of the gap off on average, and mostly too high. The tests of the method as it's run here weren't blind: the calculation, and our rules for which values count, were refined after results on those cases had been seen, though nothing was fitted to them. With an earlier build of VASP, no larger supercell and the atoms held, a blind test missed our pass mark on 20 donors, whose depths were 0.13 eV from measured ones on average (59% of the mean depth)."}, "values": {"host_band_gap_eV": 0.73, "stable_charges": [1, -3], "further_charges_may_be_stable": true, "transition_levels": [{"charges": "+1/-3", "below_conduction_band_eV": 0.06}]}}, "DD-RSH-CAM": {"method": {"name": "DD-RSH-CAM supercell at one k-point, with the atoms relaxed from where r²SCAN+rVV10 left them after a search in PBEsol, and also from where the other hybrid did, and corrected for its size, with r²SCAN+rVV10's changes of energy in a larger supercell of 100 atoms at four k-points", "program": "Our DFT code, after the semilocal runs in VASP 6.6.1, with our own scripts for the search, the relaxations and the size correction", "known_error": "As it's run here, against 31 measured levels of 4d and 5d metals on a site (21 in Si or Ge), this method was 0.17 eV off on average, or 13% of the gap (32% at worst), and mostly too high, where guessing mid-gap is 25% off. Any that it didn't find in the gap (6) count as at its edge. That passed our mark. It gave no value for 2 more. As it's run here, 20 levels of single donors were 0.15 eV from measured ones on average, or 50% of their mean depth, and mostly too deep. For impurities of all sorts it missed our pass mark in Ge, since it lacked over a fifth of the levels and it often mistook the change from one guest to another: 30 levels were 23% of the gap off on average, and mostly too high. The tests of the method as it's run here weren't blind: the calculation, and our rules for which values count, were refined after results on those cases had been seen, though nothing was fitted to them. With an earlier build of VASP, no larger supercell and the atoms held, a blind test missed our pass mark on 17 donors, whose depths were 0.19 eV from measured ones on average (79% of the mean depth)."}, "values": {"host_band_gap_eV": 0.6, "stable_charges": null, "transition_levels": [{"charges": "+1/-3", "above_valence_band_eV": null, "below_conduction_band_eV": null}]}}}, "formation_energy_from_the_elements_in_mid_gap": {"about": "The guest comes from its element at 0 K, and any atom that it replaces returns to its own, so no compound limits their chemical potentials. The Fermi level is in the middle of HSE06's gap, and each method has its own lowest charge there. The elements have r²SCAN's structures and magnetic orders in each method, but for weak moments and moves worth under 0.05 eV, and any change that r²SCAN found in a larger supercell is added in each. Unless it's noted otherwise, the r²SCAN and rev-vdW-DF2 values are VASP's, shifted by our DFT code's difference from it on single points in r²SCAN. The HSE06 value comes from the same code and supercells as its levels, with no dispersion forces. The rev-vdW-DF2 value comes from single points in VASP on r²SCAN's structures and spins, at each charge within 0.5 eV of the lowest in r²SCAN. HSE06's and rev-vdW-DF2's formation energies haven't been checked against measurements. HSE06's value rests on elemental Zr, and a hybrid is poorly suited to a metal with partly filled d bands.", "r²SCAN+rVV10": {"program": "VASP, shifted towards our DFT code", "charge": 1}, "HSE06": {"program": "our DFT code", "charge": 1, "energy_eV": -2.84, "by_charge_with_fermi_level_at_valence_band_top_eV": {"+1": -3.21}}, "rev-vdW-DF2": {"program": "VASP, shifted towards our DFT code", "charge": 1, "energy_eV": -2.16}}, "explaining_quantities": {"about": "These are for the first supercell, and the charges that came out stable, except those whose energy is only an estimate. Each functional relaxes from the last one's structure, and stops once it's predicted to gain under 8 meV more (16 in r²SCAN, after its first step), so distances may be a few hundredths of an Å off its own minimum, or still the last one's. One k-point can split bonds that should be equal, by as much as 6% for a soft centre in a narrow gap, and so a splitting of that size doesn't show a real distortion. A guest's move off its site may be false too. Orbitals are Kohn–Sham ones at the supercell's one k-point, which misses the band edges, and count from that functional's own valence-band top with no correction for the cell's charge, so they aren't transition levels. The nearest atoms needn't all be bonded.", "host_band_edges_on_r²SCAN+rVV10's_structure_with_the_mean_potentials_aligned": {"r²SCAN+rVV10": {"valence_band_top_eV": 0.0, "conduction_band_bottom_eV": 0.52}, "HSE06": {"valence_band_top_eV": -0.15, "conduction_band_bottom_eV": 0.61}}, "host_static_permittivity_in_r²SCAN_principal_values": [21.2, 119.8, 139.8], "r²SCAN+rVV10": {"moments_and_shares": "within VASP's atomic spheres", "nearest_atoms_of_the_replaced_atom_Å": {"Te": [2.73, 2.92, 2.92, 3.0]}, "by_charge": {"+1": {"nearest_atoms_Å": {"Te": [2.88, 2.88, 2.91, 2.94, 3.0], "As": [3.55]}, "guest_off_its_site_Å": 0.24, "the_cell's_moment_μB": 0, "highest_filled_orbital": {"eV": -0.16, "percent_on_the_guest": 2}, "lowest_empty_orbital": {"eV": 0.72, "percent_on_the_guest": 6}}, "-1": {"nearest_atoms_Å": {"Te": [2.87, 2.9, 2.93, 2.95, 3.01, 3.02]}, "guest_off_its_site_Å": 0.56, "largest_move_of_a_host_atom_Å": 0.66, "the_cell's_moment_μB": 0, "highest_filled_orbital": {"eV": 0.17, "percent_on_the_guest": 8}, "lowest_empty_orbital": {"eV": 0.8, "percent_on_the_guest": 7}}}}, "HSE06": {"moments_and_shares": "Hirshfeld's and Voronoi's, in our DFT code", "nearest_atoms_of_the_replaced_atom_Å": {"Te": [2.7, 2.91, 2.92, 2.99]}, "by_charge": {"+1": {"nearest_atoms_Å": {"Te": [2.87, 2.88, 2.93, 2.93, 2.98]}, "guest_off_its_site_Å": 0.27, "largest_move_of_a_host_atom_Å": 0.7, "the_cell's_moment_μB": 0, "highest_filled_orbital": {"eV": -0.18, "percent_on_the_guest": 1}, "lowest_empty_orbital": {"eV": 1.02, "percent_on_the_guest": 4}}, "-3": {"nearest_atoms_Å": {"As": [2.96], "Te": [2.87, 2.93, 2.95, 2.97, 2.97, 3.01]}, "guest_off_its_site_Å": 0.59, "largest_move_of_a_host_atom_Å": 1.14, "the_cell's_moment_μB": 0, "highest_filled_orbital": {"eV": 0.18, "percent_on_the_guest": 4}, "lowest_empty_orbital": {"eV": 1.08, "percent_on_the_guest": 2}}}}, "DD-RSH-CAM": {"moments_and_shares": "Hirshfeld's and Voronoi's, in our DFT code", "nearest_atoms_of_the_replaced_atom_Å": {"Te": [2.72, 2.93, 2.93, 2.99]}, "by_charge": {"+1": {"is_settled": false, "nearest_atoms_Å": {"Te": [2.87, 2.88, 2.93, 2.94, 2.99], "As": [3.52]}, "guest_off_its_site_Å": 0.26, "the_cell's_moment_μB": 0, "highest_filled_orbital": {"eV": -0.18, "percent_on_the_guest": 1}, "lowest_empty_orbital": {"eV": 0.86, "percent_on_the_guest": 4}}, "-3": {"is_settled": false, "nearest_atoms_Å": {"As": [2.94], "Te": [2.88, 2.95, 2.97, 2.97, 2.97, 3.04]}, "guest_off_its_site_Å": 0.55, "largest_move_of_a_host_atom_Å": 1.1, "the_cell's_moment_μB": 0, "highest_filled_orbital": {"eV": 0.23, "percent_on_the_guest": 5}, "lowest_empty_orbital": {"eV": 0.92, "percent_on_the_guest": 2}}}}}, "structure": {"host": {"relaxed_in": "r²SCAN+rVV10", "relaxed_by": "our DFT code", "cell": {"a": 14.613, "b": 4.022, "c": 9.989, "beta": 94.73}, "sites": [["As", "4i", 0.1175, 0, 0.4386], ["As", "4i", 0.2951, 0, 0.8586], ["Te", "4i", 0.1283, 0, 0.9679], ["Te", "4i", 0.2785, 0, 0.3361], ["Te", "4i", 0.4653, 0, 0.7121]], "starting_structure": "a measured one from the Crystallography Open Database"}, "defect_in_r²SCAN+rVV10": {"supercell_vectors_Å": [[-0.856, 0.0, 9.952], [7.307, -10.054, 0.024], [7.307, 10.054, 0.024]], "the_16_nearest_atoms_from_the_guest_by_charge_Å": {"+1": [["Te", 2.52, -0.1, -1.34], ["Te", -2.55, -0.17, 1.33], ["Te", -1.08, 1.99, -1.78], ["Te", 0.93, 1.99, 1.92], ["Te", 0.93, -2.09, 1.85], ["Te", -1.08, -2.13, -1.81], ["As", 1.49, 1.98, -2.55], ["As", -1.63, 1.97, 2.96], ["As", -1.54, -2.07, 3.04], ["As", 1.2, -2.46, -3.07], ["As", -0.12, 4.13, 0.22], ["As", -0.14, -4.31, 0.17], ["As", -2.43, -0.08, -4.09], ["Te", 2.59, 3.96, -1.08], ["Te", -2.65, 3.97, 1.2], ["Te", 2.76, -0.07, 4.15]], "-1": [["As", 1.29, -1.69, -1.92], ["Te", -1.37, -1.86, -1.7], ["Te", 2.48, 0.81, -1.25], ["Te", 0.71, -1.87, 2.13], ["Te", -2.6, 0.23, 1.38], ["Te", -1.15, 2.24, -1.66], ["Te", 0.71, 2.18, 1.97], ["As", 1.22, 2.65, -2.76], ["As", -1.85, -1.82, 3.09], ["As", -0.29, -4.02, 0.44], ["As", -1.72, 2.14, 3.18], ["As", -0.37, 4.38, 0.35], ["Te", 2.41, -3.94, -0.71], ["As", -2.63, 0.22, -3.94], ["Te", -0.17, 0.17, -4.83], ["Te", 4.39, -1.72, 1.4]]}}}, "notes": {"on all the methods": ["Charges from +1 to −3 were calculated, in a supercell of 50 atoms whose images lie 10.0 Å apart. There, at one mean-value k-point, away from Γ, VASP relaxed 116 defect structures with PBEsol, and then, with r²SCAN+rVV10, the best at each charge that the defect held. A relaxation stops, often at its first step in the second functional, once it is predicted to gain under 4 meV more in the first or 8 meV in the second (16 after its first step), and that gain is counted. One that runs out of steps may have up to 50 meV left. The size correction (after Kumagai and Oba) uses a static permittivity of 21 to 140 by axis. Of the structures in PBEsol, 60 began from random distortions on the reported site, at charges of +1, 0, −1, −2 and −3, and 30 of these came to no usable end. Where PBEsol left other forms near the best there, the lowest few were relaxed in r²SCAN+rVV10 too. Last, eight in PBEsol began from the best structure of a nearby charge. That stage, with its finds carried to nearby charges, lowered the first supercell's own state by 0.11 eV at +1. Since the first supercell's size can decide between close structures, seven more of them, at charges of +1, 0 and −1, were relaxed in r²SCAN+rVV10 in a larger one too. No clearly lower state came of that. Each of two sites of As had its own search through the charges. The numbers here are for the site As2, on which the defect costs least in r²SCAN+rVV10, to within 0.05 eV, at a charge of −1.", "The levels on the other site are only for information, and are from r²SCAN+rVV10's energies in the first supercell, counted from HSE06's valence-band top. On As1 it costs 0.54 eV more in mid-gap, and has (+1/0) at 0.69 eV.", "At a charge of 0 and −1 the larger supercell changed the energy by far more than is usual, so the two cells may have relaxed to different structures, and the energies and levels there are less sure.", "Only the nearest neighbours are listed, so longer bonds may be left out.", "An element's sites are numbered in the order in which the structure lists them.", "Every value leaves out spin–orbit coupling, which in r²SCAN+rVV10 narrows the host's gap by 0.14 eV (26%).", "The host was relaxed with its symmetry kept. On a coarser k-mesh that both codes took, VASP's gap with the supercell's PAW files differs from our DFT code's in HSE06 by −0.042 eV (−5.5%), and in DD-RSH-CAM by −0.019 eV (−3.1%). The conduction-band bottom is set by our DFT code's gap, so depths below it from VASP's cells would change by as much against VASP's own.", "DD-RSH-CAM's share of exact exchange comes from the electronic permittivity in r²SCAN, and wasn't made self-consistent. Fitted to the screening in the random-phase approximation on r²SCAN's bands, its inverse range is 1.20 Å⁻¹.", "The search can still miss a lower structure. In 91 settled defects of a random sample, twelve further random starting structures at each charge that they held lowered the least energy at some Fermi level by over 0.1 eV in 11, in r²SCAN's first supercell. The median of those falls was 0.4 eV (17% of the gap), and the largest 1.9 eV. Counting unstable charges too, 27 of 424 states fell by over 0.1 eV. This record's values include no such further random structures.", "At a charge of +1, the stage with random starts replaced the search's earlier state, for a gain of under 0.5 eV. That earlier state may not have gone on to any larger supercell or hybrid, where it could be the lower. ", "To scale any error here, 0.1 eV is 13% of this crystal's gap in HSE06. The tests and other runs of ours that the methods' notes cite mostly used earlier builds of the programs."], "on r²SCAN+rVV10": ["Aligned by the mean electrostatic potential, HSE06's valence-band top lies 0.15 eV below r²SCAN+rVV10's, and its conduction-band bottom 0.09 eV above r²SCAN+rVV10's, whose gap is 0.52 eV with the supercell's settings. Unless it is said below, a deep level stays put while those edges move, so its depth changes by that edge's shift.", "With r²SCAN+rVV10, VASP also relaxed the states that are stable or nearly so in a larger supercell, of 100 atoms whose images lie 14.6 Å apart, and corrected them likewise. That changed their energies by +0.43 eV at +1, +0.54 eV at 0 and +0.54 eV at −1. In that cell they and the perfect crystal were last relaxed with four k-points in place of one, which by itself changed their energies by up to 0.05 eV, except that a state with a trapped or a widely spread carrier kept one, and takes that change from a state without it. The results include those changes, while the structures are the first cell's. Any other charge takes the change of the nearest one that was repeated. Counting from the valence-band top, the first cell alone gave (+1/−1) at 0.68 eV. A still larger cell might move the formation energy by up to as much again, either way.", "The level (+1/−1) takes more than one electron at once, but there the charge 0 lies 0.03 eV higher by a hydrogen-like estimate, so near that a negative U isn't shown.", "At a charge of −1 and −3 at least one starting structure didn't settle, or moved atoms too far out for this cell, and is left out. Where Zr has a partly filled d or f shell, its levels are less sure, since r²SCAN misplaces such a shell.", "These further numbers aren't settled. States at a charge of −2 and −3 aren't counted, since a carrier is too loosely held for this method to be trusted on its energy. If they are counted, then by r²SCAN+rVV10's own states, at +1, 0, −1, −2 and −3, (+1/−2) lies 0.05 eV below the conduction-band bottom, and (−2/−3) lies 0.04 eV below the conduction-band bottom. A carrier in a wide orbital is counted from its band edge there, and moves with it from r²SCAN to HSE06. The energy of so spread an electron depends on the cell. At its one k-point, the perfect crystal's lowest empty level lies 0.09 eV above the conduction-band bottom.", "The level (+1/−1) lies so near the conduction-band bottom that the charge −1 may not be stable.", "The chemical potentials rest on energies at 0 K in r²SCAN+rVV10, by our DFT code, of the elements, the host and any competing phases, each relaxed within its symmetry and searched for lower magnetic states in small cells. Those phases were picked from lists of known and predicted crystals by earlier calculations and learned potentials' estimates, so one may have been missed. Unmeasured cells that seem to be only the host with a little of the guest weren't counted."], "on HSE06": ["Our DFT code then relaxed the perfect cell and six of the defect's structures in HSE06, on the same lattice but without dispersion forces. The perfect cell's atoms moved by up to 0.03 Å, which gained 0.08 eV, and the defect's structures were given the same moves beforehand. The valence-band top and the gap of 0.73 eV are HSE06's by our DFT code for the crystal's own cell, whose atoms were relaxed likewise, but on a k-mesh and with its symmetry kept. That narrowed the gap by 0.03 eV.", "At each structure's end our DFT code searched for a lower electronic state, with the net spin free. The atoms were held in that search, so it can miss a state that is lower only once they have moved. For the states that count it found none more than 0.03 eV lower.", "At a charge of −3 the defect was also relaxed from the structure and spin that it has in DD-RSH-CAM, which gave no clearly lower state that it holds tightly.", "With r²SCAN+rVV10, VASP also relaxed the states that are stable or nearly so in a larger supercell, of 100 atoms whose images lie 14.6 Å apart, and corrected them likewise. That changed their energies by +0.43 eV at +1, +0.54 eV at 0 and +0.54 eV at −1. In that cell they and the perfect crystal were last relaxed with four k-points in place of one, which by itself changed their energies by up to 0.05 eV, except that a state with a trapped or a widely spread carrier kept one, and takes that change from a state without it. HSE06 wasn't run in that cell, and its energies at those charges are given the same changes. Any other charge takes the change of the nearest one that was repeated.", "As the Fermi level rises through the gap, the defect's charge goes from +1 to −3. (+1/−3) lies 0.67 eV above the valence-band top and 0.06 eV below the conduction-band bottom. It takes more than one electron at once (negative U), and there the charge 0 lies 0.06 eV higher by a hydrogen-like estimate, −1 lies 0.10 eV higher and −2 lies 0.09 eV higher.", "Counting from the valence-band top, the study from r²SCAN+rVV10's energies, in HSE06's gap of 0.76 eV on r²SCAN's structure, has (+1/−1) at 0.73 eV.", "The defect's own relaxation in HSE06 gained 0.04 eV at +1, 0.03 eV at 0, 0.04 eV at −1, 0.04 eV at −2 and 0.10 eV at −3.", "At a charge of −1 and −3 at least one starting structure didn't settle, or moved atoms too far out for this cell, and is left out. Where Zr has a partly filled d or f shell, its levels are less sure, since its starting structures and spins come from semilocal functionals, and a hybrid too can misplace such a shell. That near the conduction-band bottom, and at so high a charge, (+1/−3) may not lie in the gap at all, given the error of the correction for the cell's size."], "on DD-RSH-CAM": ["Our DFT code then relaxed the perfect cell and six of the defect's structures in DD-RSH-CAM, on the same lattice but without dispersion forces. The perfect cell's atoms moved by up to 0.02 Å, which gained 0.01 eV, and the defect's structures were given the same moves beforehand. The valence-band top and the gap of 0.60 eV are DD-RSH-CAM's by our DFT code for the crystal's own cell, whose atoms were relaxed likewise, but on a k-mesh and with its symmetry kept. That hardly changed the gap. DD-RSH-CAM's share of exact exchange falls from 100% at short range to 3% at long range, which is the inverse of the crystal's electronic permittivity, and is half way between at 0.4 Å.", "At each structure's end our DFT code searched for a lower electronic state, with the net spin free. The atoms were held in that search, so it can miss a state that is lower only once they have moved. For the states that count it found none more than 0.03 eV lower.", "At a charge of −3 the defect was also relaxed from the structure and spin that it has in HSE06, which gave no clearly lower state that it holds tightly.", "With r²SCAN+rVV10, VASP also relaxed the states that are stable or nearly so in a larger supercell, of 100 atoms whose images lie 14.6 Å apart, and corrected them likewise. That changed their energies by +0.43 eV at +1, +0.54 eV at 0 and +0.54 eV at −1. In that cell they and the perfect crystal were last relaxed with four k-points in place of one, which by itself changed their energies by up to 0.05 eV, except that a state with a trapped or a widely spread carrier kept one, and takes that change from a state without it. DD-RSH-CAM wasn't run in that cell, and its energies at those charges are given the same changes. Any other charge takes the change of the nearest one that was repeated.", "As the Fermi level rises through the gap, the defect's charge seems to go from +1 to −3. (+1/−3) isn't settled: at a charge of −2, its hole might trap itself in so polar a crystal, and no distortion that would trap it was calculated. Whatever that state's energy, the charges −1 and −3 cross 0.52 eV above the valence-band top and 0.09 eV below the conduction-band bottom. The charge of +1 may not be stable at all, since the state at a charge of −2 may lie lower.", "Counting from the valence-band top, the study from r²SCAN+rVV10's energies, in HSE06's gap of 0.8 eV, has (+1/−1) at 0.73 eV. That puts (+1/−1) 0.03 eV below HSE06's conduction-band bottom.", "The defect's own relaxation in DD-RSH-CAM gained 0.02 eV at +1, 0.02 eV at 0, 0.02 eV at −1 and 0.02 eV at −3.", "At a charge of −1 and −3 at least one starting structure didn't settle, or moved atoms too far out for this cell, and is left out. Where Zr has a partly filled d or f shell, its levels are less sure, since its starting structures and spins come from semilocal functionals, and a hybrid too can misplace such a shell.", "These further numbers aren't settled. A state at a charge of −2 isn't counted, since a carrier is held only weakly or loosely, and a distortion that wasn't calculated might trap it. If it is counted, then by DD-RSH-CAM's own states, at +1, 0, −1, −2 and −3, the metastable (−2/−3) lies 0.08 eV below the conduction-band bottom, (+1/−3) lies 0.04 eV below the conduction-band bottom and the uncounted state at a charge of −2 misses being stable by 0.05 eV. The energy of so spread an electron depends on the cell. At its one k-point, the perfect crystal's lowest empty level lies 0.14 eV above the conduction-band bottom, and the electron gains up to 0.06 eV by exchange with itself."]}, "run_times": ["HSE06 single point, with a search for lower states, in our DFT code (50 atoms): 183 s on 8 vCPUs (AMD EPYC).", "HSE06 relaxation, with a search for lower states, in our DFT code, 8 runs (50 atoms): 180 to 1,509 s each on 8 vCPUs (AMD EPYC, Intel Xeon).", "HSE06 band edges of the host in our DFT code (10 atoms): 23 s on 16 vCPUs (AMD EPYC).", "HSE06 relaxation of the host's own cell in our DFT code (10 atoms): 131 s on 8 vCPUs (Intel Xeon).", "HSE06 band edges of the host in our DFT code (10 atoms): 117 s on 8 vCPUs (Intel Xeon).", "DD-RSH-CAM single point, with a search for lower states, in our DFT code (50 atoms): 211 s on 8 vCPUs (AMD EPYC).", "DD-RSH-CAM relaxation, with a search for lower states, in our DFT code, 7 runs (50 atoms): 169 to 1,105 s each on 8 vCPUs (AMD EPYC, Intel Xeon).", "DD-RSH-CAM band edges of the host in our DFT code (10 atoms): 25 s on 16 vCPUs (AMD EPYC).", "DD-RSH-CAM relaxation of the host's own cell in our DFT code (10 atoms): 118 s on 8 vCPUs (Intel Xeon).", "DD-RSH-CAM band edges of the host in our DFT code (10 atoms): 53 s on 8 vCPUs (AMD EPYC).", "HSE06 single point of a reference in our DFT code, 2 runs (2 atoms): 18 to 28 s each on 8 vCPUs (AMD EPYC).", "r²SCAN+rVV10 single point, with a search for lower states, in our DFT code, 3 runs (50 atoms): 56 to 89 s each on 8 vCPUs (AMD EPYC).", "r²SCAN+rVV10 single point of a reference in our DFT code, 2 runs (2 atoms): 8 to 17 s each on 8 vCPUs (Intel Xeon)."]}